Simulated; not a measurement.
{"step": "PFO* → PO* + F*", "face": "Co(0001)", "about": "Part of a network of reactions for the thermal atomic layer deposition of Co on itself. The slab was cut from the crystal at rev-vdW-DF2's lattice (a = 2.478, c = 4.003 Å), and is 6.0 Å thick, with its lowest 50% of atoms held. It's a magnet in rev-vdW-DF2, with up to 1.7 μB on an atom, and the learned potentials that proposed its structures take no spin. In rev-vdW-DF2's tests of this slab with Cl, CO and an adatom, a finer k-mesh than the energies' moved an energy of adsorption by up to 0.02 eV (1.2%), a wider cell (where the site was the same) by 0.01 eV (0.7%), and more held layers by 0.02 eV (0.9%), where the percentages are of those energies' mean size. r²SCAN+rVV10 makes the clean slab a stronger magnet than rev-vdW-DF2 does (1.80 μB an atom against 1.67), and can stand apart on it: counted from CH₄ and H₂, it puts a C atom 0.67 eV higher, against at most 0.13 on the pure metals without spin.", "method": "Plane-wave PAW DFT in our DFT code. rev-vdW-DF2 made the structures and vibrations, from starts that learned potentials proposed, and r²SCAN+rVV10, optB88-vdW and RPBE are single points on those structures. optB88-vdW is close kin to rev-vdW-DF2, so their agreement shows little, and RPBE has no dispersion, so it binds large fragments too weakly. A star marks what is adsorbed. Each fragment is alone in its cell on a clean face, where a film that grows is crowded and rough. Energies are electronic, with no zero-point energy unless they say so. The slab is Co64, with its lowest 32 atoms held, in a cell of 0.85 nm² by 22.5 Å, with a dipole correction. Its k-mesh is 2×2 shifted for structures and 3×3 shifted for energies, which are extrapolated from a Gaussian smearing of 0.2 eV. Each energy had a search for lower electronic states. rev-vdW-DF2's also tested for a magnet, and the other methods have spin only where it found one. Wavenumbers are with the slab held still, so by the reduced mass the stretch of a bond to one of its atoms is too low, by up to about half where that atom is much the lighter. Reactants and products are each at their lowest found, and apart, from runs that aren't among those timed here. Atoms count as bonded within 1.22 times the sum of their covalent radii plus 0.1 Å, and hollows of different stacking aren't told apart.", "search": "The learned potential PET-MAD began 18 scans and 40 guesses with the bonds half made, and refined the lowest, which it also tried at 24 other places. Another learned potential climbed from 32 copies of the lowest tops. DFT tried 2 of the lowest paths, and a lower one may exist. Moves between sites and conformers are taken to be faster than the step. One calculator jumped between all these structures, which is the likely cause of any warning on its trajectory's energy.", "known_errors": ["Against 15 barriers of small molecules on Ru, Rh, Ir and NiAl, derived from measurements (three are those of functionals that match molecular beams, one of them RPBE), the mean absolute error was 0.41 eV (46% of the mean size) in rev-vdW-DF2, 0.50 (55%) in r²SCAN+rVV10, 0.35 (39%) in optB88-vdW and 0.16 (18%) in RPBE. On average rev-vdW-DF2 put the 7 from the gas 0.56 eV (77%) too low, the 5 splittings on the surface 0.29 eV (31%) too low and the 3 recombinations 0.28 eV (22%) too high. In rev-vdW-DF2, 29 differences between them of over 0.2 eV (0.87 on average) were 58% off, and 86% had the right sign. So rev-vdW-DF2 missed our pass mark (0.2 eV and 25%, with differences under 50% off and 85% right in sign). RPBE met it. Trends between faces are barely tested. No measured case had a halogen, a precursor or a large ligand, or was on Mo or a silicide.", "A random 162 steps were searched again on PET-MAD alone, about three times as hard and from another seed. In rev-vdW-DF2 its top was over 0.1 eV lower (about 14% of a typical barrier) in 24, and that much higher in 11. Only 10 of the lower ones were converged saddles that lead to the products, and those were at most 0.5 eV lower.", "As a test of the program alone, VASP made r²SCAN+rVV10 single points on the same structures for 1099 steps of smaller fragments without spin. Its barriers differed from our DFT code's by a mean 0.004 eV (0.6% of their mean size), and by at most 0.03."], "outcome": "The top is a saddle that was converged on DFT's forces, with a negative curvature along its mode. DFT relaxations from its two sides gave the structures before and after it. Those could stop at 0.05 eV/Å, so either may be a shelf and no true minimum.", "top_above_the_reactants_eV": {"rev-vdW-DF2": 0.77, "r²SCAN+rVV10": 0.84, "optB88-vdW": 0.74, "RPBE": 0.74, "range": "0.10 eV, 13% of their mean size (0.10 eV without RPBE)"}, "reaction_energy_eV": {"rev-vdW-DF2": -0.06, "r²SCAN+rVV10": -0.16, "optB88-vdW": -0.08, "RPBE": -0.05, "range": "0.11 eV, of values near zero (0.10 eV without RPBE)", "signs": "agree"}, "rates": {"about": "By transition-state theory, at kT/h over the highest in free energy of the top and the two sides, with no tunnelling, diffusion or count of equivalent paths. Where two fragments meet, a constant is per site, and is to be multiplied by both coverages. The adsorbate's atoms vibrate harmonically on a rigid slab, with imaginary modes and those under 50 cm⁻¹ raised to that, which understates the entropy of what is loosely bound.", "°C": [200, 300, 400], "forward": {"rev-vdW-DF2_zero_point_change_to_the_top_eV": -0.04, "rev-vdW-DF2_prefactor_over_the_top_at_300_°C_per_s": "2.6e+13", "log10_rate_constant_per_s": {"rev-vdW-DF2": [5.6, 7.0, 8.0], "r²SCAN+rVV10": [4.8, 6.3, 7.4], "optB88-vdW": [5.9, 7.3, 8.2], "RPBE": [5.9, 7.3, 8.2], "range": [1.1, 1.0, 0.8], "range_without_RPBE": [1.1, 1.0, 0.8]}}, "backward": {"rev-vdW-DF2_zero_point_change_to_the_top_eV": -0.01, "rev-vdW-DF2_prefactor_over_the_top_at_300_°C_per_s": "1.5e+13", "log10_rate_constant_per_s": {"rev-vdW-DF2": [4.4, 6.0, 7.1], "r²SCAN+rVV10": [2.6, 4.5, 5.8], "optB88-vdW": [4.6, 6.1, 7.2], "RPBE": [4.9, 6.4, 7.4], "range": [2.3, 1.9, 1.6], "range_without_RPBE": [2.0, 1.6, 1.4]}}}, "in_rev-vdW-DF2": {"apart": {"PFO*": "O to 1 Co; P to 3 Co", "F*": "F to 3 Co", "PO*": "P to 3 Co"}, "along_the_path": {"before": {"eV_against_the_top_on_the_structures_mesh": -0.71, "parting_P2–F3_Å": 1.59, "bonded": "O to 1 Co; P to 3 Co"}, "top": {"eV_against_the_top_on_the_structures_mesh": 0.0, "parting_P2–F3_Å": 2.35, "bonded": "P to 3 Co; F to 1 Co"}, "after": {"eV_against_the_top_on_the_structures_mesh": -0.65, "parting_P2–F3_Å": 4.33, "bonded": "P to 3 Co; F to 3 Co"}}, "at_the_top": {"bonds_to_the_slab_Å": {"P2–Co(s)": [2.13, 2.13, 2.5], "F3–Co(s)": [1.88]}, "own_bonds_Å": {"O1–P2": 1.48}, "bader_charge_e": -0.68, "bader_charges_e": {"O1": -1.26, "P2": 1.23, "F3": -0.65}, "work_function_eV": {"clean": 5.21, "with_it": 6.26}, "d_band_centre_of_the_bonded_atoms_when_clean_eV": -1.39, "moment_of_the_cell_μB": {"clean": 106.89, "with_it": 105.63}, "largest_move_of_a_slab_atom_Å": 0.11, "wavenumbers_cm-1": "173i 61 66 117 171 217 282 422 1213", "structure_Å": "O1 0.00 0.00 3.12; P2 0.32 -0.18 1.69; F3 2.34 -1.35 1.98; Co(s) -0.12 -1.43 0.01; Co(s) -1.30 0.75 0.04; Co(s) 1.18 0.82 0.01; Co(s) 2.44 -1.41 0.10"}}, "run_times": ["a search for a fragment's poses with the learned potential PET-MAD (67 atoms): 655 s on 16 vCPUs (Intel Xeon).", "a search for a step's saddles with the learned potential PET-MAD (67 atoms): 1,366 s on 16 vCPUs (Intel Xeon).", "rev-vdW-DF2 search for a saddle and its ends in our DFT code, with the learned potential PET-MAD choosing the steps, 2 runs (67 atoms): 1,599 to 2,291 s each on 16 vCPUs (Intel Xeon).", "rev-vdW-DF2 relaxation of a slab in our DFT code (64 atoms): 82 s on 16 vCPUs (Intel Xeon).", "rev-vdW-DF2 single point on a slab in our DFT code, with a search for lower electronic states, 3 runs (64 to 67 atoms): 138 to 361 s each on 16 vCPUs (Intel Xeon).", "r²SCAN+rVV10 single point on a slab in our DFT code, with a search for lower electronic states, 2 runs (64 to 67 atoms): 241 to 406 s each on 16 vCPUs (AMD EPYC).", "optB88-vdW single point on a slab in our DFT code, with a search for lower electronic states, 2 runs (64 to 67 atoms): 183 to 277 s each on 16 vCPUs (AMD EPYC, Intel Xeon).", "RPBE single point on a slab in our DFT code, with a search for lower electronic states, 2 runs (64 to 67 atoms): 124 to 304 s each on 16 vCPUs (AMD EPYC, Intel Xeon).", "searches for saddles and their ends with a learned potential, and not DFT (67 atoms): 17 s on one shared H100.", "rev-vdW-DF2 force constants of an adsorbate by finite differences in our DFT code (67 atoms): 467 s on 16 vCPUs (AMD EPYC)."]}